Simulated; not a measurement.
{"formula": "Cu2CoSiO5", "space_group": "C2/m", "property": "band gap", "method": {"name": "HSE06, without phonons or spin–orbit coupling", "program": "dft", "known_error": "In our tests on 44 magnetic insulators of 3d metals, HSE06 missed the measured gap, mostly an edge of absorption, by 0.7 eV on average, and was usually too wide."}, "notes": ["Whether the gap is direct is judged in the zone of the magnetic cell, which is twice as large as the crystal's primitive cell and folds its bands.", "Excitations within a partly filled d shell can absorb light far below this gap.", "The remaining notes are on the crystal's structure and ground state.", "r²SCAN binds monovalent Cu in oxides too weakly against divalent Cu and the metal, by about 0.1 eV for each Cu atom in our test against measurement. So it makes Cu₂O unstable against CuO and Cu, though the real one is stable.", "r²SCAN+U can choose the wrong magnetic order, or give one to a crystal that really has none."], "caution": "The crystal's structure or ground state is in some doubt; see the notes after the results.", "values": {"band_gap_eV": 3.41, "gap_type": "indirect", "least_direct_gap_eV": 3.48, "sizes_of_the_largest_moments_within_atomic_spheres_μB": {"Co": 2.62, "Cu": 0.74, "O": 0.13}}, "structure": {"cell": {"a": 9.453, "b": 6.26, "c": 7.899, "beta": 118.43}, "sites": [["Cu", "4e", 0.25, 0.25, 0], ["Cu", "4i", 0.1109, 0, 0.199], ["Co", "4h", 0, 0.2647, 0.5], ["Si", "4i", 0.2724, 0, 0.651], ["O", "4i", 0.1082, 0, 0.4378], ["O", "4i", 0.1272, 0, 0.9681], ["O", "4i", 0.4346, 0, 0.6312], ["O", "8j", 0.2464, 0.218, 0.7482]], "relaxed_in": "r²SCAN+U (U = 2.3 eV on Co)", "starting_structure": "a calculated one from the Open Quantum Materials Database"}, "ground_state": {"method": "r²SCAN+U", "program": "dft", "energy_above_hull_meV_per_atom": 37, "band_gap_eV": 1.07, "magnetic_order": "antiferromagnetic"}, "notes_on_the_results": {"notes": ["The remaining notes are on the crystal's structure and ground state.", "In its magnetic order, a distortion shifts atoms by up to 0.04 Å, which is averaged out in the structure that is given."]}, "run_times": {"this_property": ["HSE06 single point with band energies (36 atoms, 24 k-points, bands at 5 k-points, spin-polarised): 91 s on 32 vCPUs (AMD EPYC)."]}}